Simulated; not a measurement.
{"formula": "C8H7FO3", "space_group": "C2", "property": "relaxed structure and formation energy", "method": {"name": "r²SCAN+rVV10", "program": "dft", "known_error": "On molecular and organic crystals with hydrogen in our tests, none with a Hubbard U, it put 14 formation energies 0.1 eV per atom below their measured enthalpies, and made volumes 5% too small, on average. Its competing phases and elements may have used any of our builds. Put on one zero, their energies agreed within 0.13 meV per atom in nine of ten, but about one magnetic run in fifty ended in another state."}, "notes": ["The hull is built from a list of measured and predicted phases of these elements, in the same method. Most of those were relaxed by a learned potential and then loosely by DFT, which in a few left the potential's cell as it was.", "The formation energy leaves out zero-point energy, which matters with so much hydrogen.", "The cohesive energy is relative to free atoms, and not to free molecules.", "An organic compound can lie far above the hull and still keep, since its bonds change only over high barriers.", "The groups are judged by their atoms' distances, and leave out bonds to metals.", "A label such as C1 counts that element's sites, in the structure's order.", "The formation energy is relative to graphite, H₂ molecules, O₂ molecules and F₂ molecules.", "Our list of phases has no other structure of this formula, so none was compared.", "In a crystal of molecules, the gap in r²SCAN+rVV10 was typically 35 to 45% narrower than by G₀W₀ in our tests."], "values": {"formation_energy_eV_per_atom": -0.462, "energy_above_hull_meV_per_atom": 234, "cohesive_energy_eV_per_atom": 5.06, "band_gap_eV": 3.68, "gap_is_direct": true, "least_direct_gap_eV": 3.68, "density_g_per_cm3": 1.57, "volume_Å3_per_atom": 9.45, "magnetic_order": "none", "covalent_groups_of_non_metals_per_formula_unit": {"C8H7FO3": 1}, "dimensions_of_bonding": 0, "is_polar": true, "nearest_neighbours_Å": {"H–O": 0.98, "C–H": 1.08, "C–O": 1.22, "C–F": 1.35, "C–C": 1.38}, "neighbours": {"C1, C2, C6 and C8": "1 H at 1.08 Å and 2 C at 1.38 to 1.39 Å (C–C–C 118 to 121°)", "C3": "1 H at 1.10 Å, 1 O at 1.42 Å and 2 C at 1.51 and 1.52 Å", "C4": "3 C (2 at 1.39 and 1 at 1.51 Å)", "C5": "2 O at 1.22 and 1.31 Å (126° apart) and 1 C at 1.52 Å", "C7": "1 F at 1.35 Å and 2 C at 1.38 Å", "H1, H2, H3, H5 and H6": "1 C at 1.08 to 1.10 Å", "H4": "1 O at 1.01 Å, facing 1 O at 1.58 Å (O–H···O 167°)", "H7": "1 O at 0.98 Å, facing 1 O at 1.98 Å (O–H···O 137°)", "O1 and O2": "1 H at 0.98 to 1.01 Å and 1 C at 1.31 to 1.42 Å", "O3": "1 C at 1.22 Å", "F": "1 C at 1.35 Å"}, "lowest_mixture_of_other_formulas": [{"formula": "C", "share_of_atoms": 0.421}, {"formula": "H2O", "space_group": "R-3", "share_of_atoms": 0.316, "formation_energy_eV_per_atom": -1.067, "structure_is_from": "the Materials Project"}, {"formula": "(H3O)F", "space_group": "Pnma", "share_of_atoms": 0.263, "formation_energy_eV_per_atom": -1.363, "structure_is_from": "the Materials Project"}], "energy_above_that_mixture_meV_per_atom": 234}, "measured": ["Measured at 122 K: a = 8.464 Å, b = 5.852 Å, c = 15.569 Å and β = 103.66° (Larsen and Marthi, Acta Crystallographica B, 1997; COD 2101708). The relaxed volume is 4.1% smaller. In the measured cell, the relaxed fractional coordinates put every atom but H within 0.06 Å of its measured place, and every H within 0.25 Å. A measured place of H is often rough, above all where it was found with X-rays, which hardly see H and put it too near the atom that it is bonded to.", "Measured: volume 9.86 Å³/atom (122 K, diffraction)."], "structure": {"cell": {"a": 8.313, "b": 5.781, "c": 15.466, "beta": 104.82}, "sites": [["C", "4c", -0.0012, 0.0019, 0.28], ["C", "4c", 0.0428, 0.0106, 0.3729], ["C", "4c", 0.0724, 0.9864, 0.132], ["C", "4c", 0.1203, 1, 0.2327], ["C", "4c", 0.1221, 0.7566, 0.0986], ["C", "4c", 0.1657, 0.5155, 0.6285], ["C", "4c", 0.2099, 0.0165, 0.4162], ["C", "4c", 0.212, 0.5076, 0.7212], ["H", "4c", 0.0504, 0.0134, 0.5894], ["H", "4c", 0.0636, 0.997, 0.8923], ["H", "4c", 0.0363, 0.5205, 0.5915], ["H", "4c", 0.0964, 0.4268, 0.1092], ["H", "4c", 0.1318, 0.9957, 0.7555], ["H", "4c", 0.117, 0.5091, 0.7579], ["H", "4c", 0.1984, 0.1114, 0.0488], ["O", "4c", 0.0628, 0.5778, 0.1323], ["O", "4c", 0.1473, 0.1688, 0.0949], ["O", "4c", 0.2072, 0.7483, 0.045], ["F", "4c", 0.2456, 0.5238, 0.4932]], "relaxed_in": "r²SCAN+rVV10", "before_relaxation": {"source": "a measured one from the Crystallography Open Database", "space_group": "C2", "cell": {"a": 8.464, "b": 5.852, "c": 15.569, "beta": 103.66}, "sites": [["C", "4c", 0.0058, 0, 0.282], ["C", "4c", 0.05, 0.0104, 0.374], ["C", "4c", 0.0746, 0.9812, 0.1333], ["C", "4c", 0.1232, 0.9961, 0.233], ["C", "4c", 0.1253, 0.7542, 0.1001], ["C", "4c", 0.1663, 0.5136, 0.6315], ["C", "4c", 0.2133, 0.0159, 0.4147], ["C", "4c", 0.2126, 0.5044, 0.7234], ["H", "4c", 0.0273, 0.012, 0.5873], ["H", "4c", 0.051, 0.992, 0.8867], ["H", "4c", 0.054, 0.528, 0.603], ["H", "4c", 0.0936, 0.452, 0.1146], ["H", "4c", 0.1038, 0.999, 0.7468], ["H", "4c", 0.1306, 0.504, 0.7606], ["H", "4c", 0.1852, 0.126, 0.0562], ["O", "4c", 0.0687, 0.5773, 0.1349], ["O", "4c", 0.1448, 0.1635, 0.0951], ["O", "4c", 0.2081, 0.7456, 0.0461], ["F", "4c", 0.2423, 0.5249, 0.4956]]}}, "notes_on_the_results": {"notes": ["DFT reaches this structure both by itself and after a learned potential has taken the relaxation's first steps. No distortion of lower symmetry was looked for, except any that an order of spins or orbitals brings, so the crystal may be unstable against one.", "The strongest bonds, judged by their lengths, form separate C₈H₇O₃F groups, and the shortest contact between those is H–O at 1.58 Å. Between atoms other than H it is O–O at 2.57 Å.", "No moments survive from a start with parallel spins.", "The band gap is direct, at Γ."]}, "run_times": {"relaxation_and_ground_state": ["The learned potential PET-MAD, first guess at the structure, which DFT may not use (38 atoms): 17 s on 4 vCPUs (Intel Xeon).", "r²SCAN+rVV10 single point, 2 runs (38 atoms, 24 k-points, spin-polarised): 7 to 17 s each on 16 vCPUs (Intel Xeon).", "r²SCAN+rVV10 relaxation, 3 runs (38 atoms): from 17 s (120 k-points, 2 steps) to 27 s (24 k-points, 12 steps) on 16 vCPUs (Intel Xeon), summing to 63 s.", "r²SCAN+rVV10 single point with band energies, 2 runs (38 atoms, 24 k-points): 16 s (bands at 29 k-points) and 21 s (bands at 78 k-points) on 16 vCPUs (Intel Xeon).", "Together these used 34 vCPU-minutes."]}}